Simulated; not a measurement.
{"formula": "LiCaVF6", "space_group": "P312", "property": "lattice thermal conductivity", "of": {"temperature_K": 600}, "method": {"name": "the phonons' Boltzmann equation with three-phonon, four-phonon and isotope scattering but none by spins, and wave-like tunnelling between branches, on forces from r²SCAN+U", "program": "The DFT code, phono3py 4.13 and FourPhonon 1.3, with our own scripts for the force constants", "known_error": "In our tests near 300 K, some in PBEsol, crystals that were too anharmonic for this method or had imaginary modes came out at 0.3 to 4 times the measured value."}, "notes": ["The crystal is taken as perfectly ordered, and any mixing of its elements on one kind of site, as in a solid solution, would usually lower the conductivity, and greatly if their masses differ widely.", "The forces are those of the ferromagnetic state that was calculated, at 0 K. Heat that the spins carry is left out, and so is their scattering of phonons. That scattering would lower the lattice's part, above all where the spins are disordered. In our test at 300 K, MnF₂, MnO and MnTe, and NiO and Fe₂O₃ with a U, came out at 0.7 to 1.4 times their measured conductivities, but Cr₂O₃ at 3.4 times.", "Wavevectors q are in the reciprocal axes of the conventional cell.", "The remaining notes are on the crystal's structure and ground state.", "In our tests on five chlorides and bromides, the gap in r²SCAN with a U was up to 1.5 eV too narrow. We have tested no fluoride, whose gap may be several eV too narrow.", "r²SCAN+U can choose the wrong magnetic order, or give one to a crystal that really has none."], "caution": "Some of these results are doubtful; see the notes after them.", "values": {"conductivity_W_per_m_K": null}, "structure": {"cell": {"a": 5.126, "c": 4.901}, "sites": [["Li", "1a", 0, 0, 0], ["Ca", "1d", "1/3", "2/3", 0.5], ["V", "1e", "2/3", "1/3", 0], ["F", "6l", 0.3447, 0.026, 0.7794]], "relaxed_in": "r²SCAN+U (U = 1 eV on V)", "starting_structure": "a calculated one from the Alexandria database"}, "ground_state": {"method": "r²SCAN+U", "program": "dft", "energy_above_hull_meV_per_atom": 0, "magnetic_order": "ferromagnetic", "kind_of_order_is_decided_in_this_method": false}, "notes_on_the_results": {"notes": ["Those differ slightly, which adds to the error of any difference between the runs, and can by itself fail a check.", "The conductivity isn't settled, since at 600 K the calculated widths of its phonons are on average 13.8% of their frequencies, and we trust this perturbation theory only up to 8%. The fitted force constants give no imaginary phonon.", "The solution itself came to 2.02 W/(m K), as a mean over directions. That and the figures below may be far off, and count as no values. In our tests, crystals that were too anharmonic mostly came out at 0.4 to 0.9 times their measured conductivities, but CuI at 4 times. The force constants were fitted to the forces in 158 randomly displaced supercells, with Born charges found by perturbation theory with PBEsol+U, on the crystal as relaxed in that, with a U of 2.4 eV on V.", "By direction, the solution came to 2.00 W/(m K) in the plane of a and b, and 2.07 along c.", "The heat capacity is 3.19 MJ/(m³ K). In displacements as large as classical thermal motion's, the cubic forces are 29% of the harmonic ones. The strongest bonds set that figure, which says little of a loosely held atom. Over all the modes, most of which carry little heat, the phonons' widths are on average 13.8% of their frequencies. Four-phonon collisions make 15% of the scattering of those that carry the heat.", "Half of the heat is carried by phonons below 68 cm⁻¹, and nine tenths below 211, in a spectrum that reaches 623. Half is carried by free paths of over 4.5 nm, in modes that hold 1.1% of the heat capacity. Half is carried by phonons that are faster than 2.8 km/s, and half by those that live longer than 1.4 ps. These medians follow whichever modes still carry the heat, so more scattering can raise them.", "By frequency, in steps of 50 cm⁻¹ from zero, the shares of the heat are 33, 37, 9, 9, 4, 3 and 1%, with 4% above 350. By branch, counted from the lowest at each wavevector, the first 6 carry 25, 29, 20, 3, 2 and 4%, and the other 21 together 17%.", "These are the 8 modes with the largest shares of the heat on this mesh of 1,331 wavevectors, each with its number of equivalent wavevectors, its frequency, speed and lifetime, and their joint share: branch 2 at q = (1/11, 0, 1/11), ×12, 30 cm⁻¹, 4.3 km/s, 6.0 ps, 4.9%; branch 1 at q = (1/11, 0, 1/11), ×12, 24 cm⁻¹, 2.8 km/s, 12 ps, 4.0%; branch 3 at q = (1/11, 0, 0), ×6, 39 cm⁻¹, 5.7 km/s, 4.5 ps, 3.7%; branch 3 at q = (1/11, 0, 1/11), ×12, 57 cm⁻¹, 5.8 km/s, 2.5 ps, 3.7%; branch 2 at q = (1/11, 0, 0), ×6, 28 cm⁻¹, 4.0 km/s, 7.4 ps, 3.0%; branch 3 at q = (0, 0, 1/11), ×2, 34 cm⁻¹, 5.3 km/s, 8.7 ps, 2.0%; branch 2 at q = (2/11, 0, 1/11), ×12, 49 cm⁻¹, 4.1 km/s, 2.9 ps, 1.6%; branch 1 at q = (1/11, 0, 0), ×6, 16 cm⁻¹, 2.3 km/s, 12 ps, 1.6%. The modes nearest Γ also stand for the longer waves that the mesh misses, so their shares, and those of the lowest frequencies, depend on the mesh. The four-phonon rates are sampled at random, so the lifetime and share of a mode that is scattered mostly that way can be far off.", "It would be 11% higher without four-phonon scattering, the same with one isotope of each element, and the same by relaxation times. Tunnelling between modes gives 40% of it, or 0.82 W/(m K), which is left out of the shares of the heat above. Our own correction for the longest sound waves, which phono3py's mesh samples poorly, gives 6% of the conductivity. In grains of 100 nm, whose walls scatter every phonon, it is 1.90 W/(m K), or 94% as much. That includes 0.82 W/(m K) of tunnelling, which was calculated again with the walls' scattering added to the modes' widths. Of the heat in those grains, tunnelling aside, half is carried below 73 cm⁻¹ and nine tenths below 223, and the lowest three branches carry 71%. With tunnelling, the conductivity within such a grain is 1.89 W/(m K) along a, 1.89 along b and 1.94 along c. Tunnelling isn't calculated again for the mean values without four-phonon scattering and with one isotope of each element, but is held at 0.82 W/(m K).", "By the fitted force constants, the lowest optical mode at Γ is 131 cm⁻¹, with 74% of its kinetic energy on F and 26% on Ca; and the lowest mode of the waves that double the cell, at L, is 65 cm⁻¹, moving the atoms mostly perpendicular to c, with 45% of its kinetic energy on F, 34% on Ca and 19% on V. A mode can be low because its atoms are heavy, so these shares needn't show which atom is held most loosely.", "At 600 K its phonons are strongly damped. Heat then also shifts their frequencies, which is left out, and can change the value by a third or more.", "A separate calculation of its harmonic spectrum, by frozen waves, found no imaginary mode at its own wavevectors.", "The remaining notes are on the crystal's structure and ground state.", "The magnetic order is undecided, since the lowest states are too close to rank with confidence.", "The gap depends on the order: in r²SCAN+U and on the same k-points, another state, with opposed spins and no net moment, has a gap that is 0.07 eV wider."]}, "run_times": {"this_property": ["Drawing of randomly displaced supercells: 1 s on 4 vCPUs (AMD EPYC).", "r²SCAN+U single point, 160 runs (spin-polarised): from 11 s (27 atoms, 24 k-points) to 4.9 min (45 atoms, 16 k-points) on 16 vCPUs, summing to 2.6 h.", "r²SCAN+U single point, 2 runs (45 atoms, spin-polarised): 7.3 min (12 k-points) and 14 min (16 k-points) on 16 vCPUs (Intel Xeon).", "PBEsol+U single point, 5 runs (9 atoms, spin-polarised): from 7 s (96 k-points) to 23 s (8×8×8 k-mesh) on 4 vCPUs (Intel Xeon), summing to 53 s.", "PBEsol+U search for the lowest filling of the orbitals, 2 runs (9 atoms, 3×3×3 k-mesh, spin-polarised, light settings): 5 to 14 s each on 4 vCPUs (Intel Xeon).", "PBEsol+U relaxation (9 atoms, 96 k-points, spin-polarised, 5 steps): 19 s on 4 vCPUs (Intel Xeon).", "PBEsol+U single point with band energies, 2 runs (9 atoms, 8×8×8 k-mesh, spin-polarised): 27 s (bands at 15 k-points) and 34 s (bands at 81 k-points) on 4 vCPUs (Intel Xeon).", "PBEsol+U DFPT permittivity and Born charges with their ground state (9 atoms, 150 k-points, further k-points of its own for the field's response, spin-polarised): 55 s on 16 vCPUs (Intel Xeon).", "phono3py and FourPhonon, phonon Boltzmann transport with three-phonon scattering and randomly sampled four-phonon processes, after a fit of force constants to given forces (9 atoms, 1,331 three-phonon q-points): 4.0 min on 16 vCPUs (Intel Xeon).", "Together these used 49 vCPU-hours."]}}